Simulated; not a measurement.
{"formula": "La4Sb2Te", "space_group": "I-42d", "property": "orbital make-up of the electronic states", "method": {"name": "r²SCAN+rVV10, with Löwdin's projections of the states", "program": "our DFT code", "known_error": "In our tests on 61 crystals, our DFT code and VASP agreed within 0.05 eV on a centre and 1 point on a share nine times in ten, but another choice of orbitals often changes a share by 10 to 60% of itself, and typically moves a centre by 0.1 eV, or by 0.3 for an early metal's d and 0.7 for a metal's p."}, "notes": ["Our DFT code projects the states on free atoms' orbitals, made orthogonal by Löwdin's method, and our own script averages over energy, so counts and shares are approximate.", "A shell's centre is the mean energy of the middle 80% of its filled states, over all its element's atoms, and its marks are the means around their 10% and 90% points. Its count includes its share of the bonds, so a formally empty shell has one too.", "Energies are from the Fermi level, and states are counted down to −12 eV, or −17 for La 5d, Sb 5s, Sb 5p, Te 5s and Te 5p. A shell may have gaps between its marks, so its centre is a mean and needn't be a level. Weight in a distant band can pull a mark far out, and the centre too.", "Densities of states are of both spins, and are converged to about 5%, except beside narrow peaks and in dips. Those at the Fermi level are averaged over about 0.1 eV, so beside a steep edge they take in its tail.", "The rest of the states lies in shells that aren't named, such as most elements' outer s, or in no orbital, as between the atoms. Most metals' empty p shells aren't projected on, so their neighbours' counts and shares take in part of that weight.", "The d shell of La is wide enough to take in part of the neighbours' states, so its weight in the filled states and at the Fermi level can be too high.", "The f shell of La is empty in the free atom, so its count is mixed in from other states, and its weight in the filled states and at the Fermi level depends much on the projection.", "These states are calculated without spin–orbit coupling, which would split Sb 5p and Te 5p."], "values": {"filled_shells": {"La 5d": {"electrons_per_atom": 2.3, "centre_eV": -2.05, "lower_mark_eV": null, "upper_mark_eV": -0.1}, "La 4f": {"electrons_per_atom": 0.1, "centre_eV": -1.7, "lower_mark_eV": -4.3, "upper_mark_eV": -0.1}, "Sb 5s": {"electrons_per_atom": 1.5, "centre_eV": -9.27, "lower_mark_eV": -9.5, "upper_mark_eV": -9.0}, "Sb 5p": {"electrons_per_atom": 3.6, "centre_eV": -2.52, "lower_mark_eV": -3.5, "upper_mark_eV": -1.9}, "Te 5s": {"electrons_per_atom": 1.6, "centre_eV": -12.02, "lower_mark_eV": -12.1, "upper_mark_eV": -11.9}, "Te 5p": {"electrons_per_atom": 4.3, "centre_eV": -3.91, "lower_mark_eV": -4.4, "upper_mark_eV": -2.6}}, "states_at_the_fermi_level_per_eV_per_atom": 0.97, "mean_states_per_eV_per_atom_in_ranges_from_the_fermi_level": {"−1.5 to 0 eV": 0.38, "−0.3 to 0 eV": 1.16, "0 to 0.3 eV": 0.68, "0 to 1.5 eV": 1.18}, "shares_at_the_fermi_level_percent": {"La 5d": 79, "La 4f": 7, "Sb 5p": 5, "Te 5p": 2, "the rest": 6}, "states_at_the_fermi_level_per_eV_per_atom_of_its_element": {"La 5d": 1.35, "La 4f": 0.13, "Sb 5s": 0.008, "Sb 5p": 0.17, "Te 5s": 0.007, "Te 5p": 0.11}}, "structure": {"cell": {"a": 9.628, "c": 9.681}, "sites": [["La", "16e", 0.073, 0.1793, 0.3057], ["Sb", "8d", 0.3754, 0.25, 0.125], ["Te", "4a", 0, 0, 0]], "relaxed_in": "r²SCAN+rVV10", "starting_structure": "a calculated one from the Alexandria database"}, "ground_state": {"method": "r²SCAN+rVV10", "program": "our DFT code", "energy_above_hull_meV_per_atom": 36, "magnetic_order": "none"}, "notes_on_the_results": {"notes": ["Part of La 5d lies far down, among the s bands, which pull its lower mark down to −6.4 eV, so that isn't given as a value.", "Within 1.5 eV of the Fermi level the density of states, per eV and atom and averaged over about 0.1 eV, is highest (3.16) at the upper end of that range. Unaveraged, it is under 0.002, as in a gap or a very light band, from about −1.42 to −0.72 eV."]}, "run_times": {"this_property": ["Our DFT code, r²SCAN+rVV10 single point with density of states (14 atoms, 5×5×5 k-mesh, 10×10×10 k-mesh for the density of states): 1.7 min on 16 vCPUs (AMD EPYC)."]}}